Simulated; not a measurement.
{"formula": "LiCo2TeO6", "space_group": "P1", "property": "band gap", "method": {"name": "HSE06, without phonons or spin–orbit coupling, but for the values that name the coupling", "program": "dft", "known_error": "In our tests on 44 magnetic insulators of 3d metals, HSE06 missed the measured gap, mostly an edge of absorption, by 0.7 eV on average, and was usually too wide."}, "notes": ["The least direct gap is taken within one spin.", "That is with the moments along c, and is only an estimate, since a magnet's band edges may be other states in the two methods.", "Coordinates of k are in the reciprocal axes of the conventional cell.", "The remaining notes are on the crystal's structure and ground state.", "r²SCAN+U can choose the wrong magnetic order, or give one to a crystal that really has none.", "With a U, an order of the d orbitals can distort a crystal far more than it really does."], "caution": "Some of these results are doubtful; see the notes after them.", "structure": {"cell": {"a": 5.096, "b": 5.136, "c": 5.43, "alpha": 91.66, "beta": 116.43, "gamma": 119.27}, "sites": [["Li", "1a", 0, 0, 0], ["Co", "1a", 0.4428, 0.2089, 0.6623], ["Co", "1a", 0.4579, 0.7203, 0.1769], ["Te", "1a", 0.0512, 0.514, 0.5759], ["O", "1a", 0.2399, 0.8998, 0.8504], ["O", "1a", 0.2499, 0.7753, 0.3734], ["O", "1a", 0.5202, 0.6044, 0.856], ["O", "1a", 0.5919, 0.438, 0.3661], ["O", "1a", 0.9395, 0.3193, 0.8455], ["O", "1a", 0.9416, 0.1301, 0.3687]], "relaxed_in": "r²SCAN+U (U = 2.3 eV on Co)", "starting_structure": "a calculated one from the Alexandria database"}, "values": {"band_gap_eV": 1.84, "gap_type": "between opposite spins", "valence_top_at": "zone-boundary point k = (0, 0.5, −0.5)", "conduction_bottom_at": "zone-boundary point k = (0.5, −0.5, 0)", "least_direct_gap_eV": 2.25, "least_direct_gap_at": "zone-boundary point k = (0.5, −0.5, 0)", "band_gap_with_spin_orbit_eV": 1.84, "sizes_of_the_largest_moments_within_atomic_spheres_μB": {"Co": 3.02, "O": 0.13}}, "ground_state": {"method": "r²SCAN+U", "program": "dft", "energy_above_hull_meV_per_atom": 87, "band_gap_eV": 0.98, "band_gap_with_spin_orbit_eV": 0.98, "magnetic_order": "ferrimagnetic", "kind_of_order_is_decided_in_this_method": false}, "notes_on_the_results": {"notes": ["The valence top is in the majority spin, and the conduction bottom in the other.", "HSE06's state is the lower of two that were found with the d or f orbitals filled differently, by 25 meV per atom.", "Spin–orbit coupling doesn't change the gap in r²SCAN+U on this structure, and so is taken not to change HSE06's.", "The remaining notes are on the crystal's structure and ground state.", "The crystal's relaxation began in space group R3 with 10 atoms in the primitive cell, and didn't keep that symmetry.", "The crystal lies 87 meV per atom above another structure of this formula, one from our own calculations in space group P31c."]}, "run_times": {"this_property": ["HSE06 single point with band energies, 2 runs (10 atoms, 4×4×4 k-mesh, bands at 4 k-points, spin-polarised): 57 to 97 s each on 16 vCPUs (Intel Xeon).", "PBEsol+U single point, 2 runs (10 atoms, 3×3×3 k-mesh, spin-polarised): 10 to 11 s each on 4 vCPUs (Intel Xeon).", "PBEsol+U search for the lowest filling of the orbitals (10 atoms, 3×3×3 k-mesh, spin-polarised, light settings): 35 s on 4 vCPUs (Intel Xeon).", "Together these used 45 vCPU-minutes."]}}